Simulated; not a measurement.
{"formula": "YN0.733S0.267", "space_group": "Fm-3m", "property": "random alloy", "of": {"alloy": "YN1-xSx", "x": 0.267}, "method": {"name": "r²SCAN on a special quasirandom cell of 60 atoms, at 0 K and without the entropy of mixing", "program": "The DFT code, and icet 4.0 for the arrangement", "known_error": "We have no test on such alloys, and in our tests on eight alloys of two metals, the mixing energy missed the measured or fitted one by 17 meV per atom on average, and by 48 in Cu–Au."}, "notes": ["N and S differ by an odd number of valence electrons. The cell has no spin and no defect to compensate that, where a real alloy may trap or compensate its carriers.", "Neither end member was found to have moments, and the cell was calculated without spin.", "The distances are means over each shared site's 6 nearest atoms.", "The formation energy is relative to hcp Y (ferromagnetic in r²SCAN, unlike the real metal; the moments lower that metal by about 40 meV per Y atom), N₂ molecules and orthorhombic S₈."], "structure": {"cell": {"a": 5.076}, "sites": [["Y", "4a", 0, 0, 0], [{"N": 0.733, "S": 0.267}, "4b", 0.5, 0.5, 0.5]], "relaxed_in": "r²SCAN", "starting_structure": "one between the relaxed YN and YS, both begun in the structure of YN, which is a measured one from the Crystallography Open Database"}, "values": {"mixing_energy_meV_per_atom": 65.7, "interaction_parameter_eV_per_shared_site": 0.672, "formation_energy_eV_per_atom": -1.975, "density_g_per_cm3": 5.47, "volume_Å3_per_atom": 16.35, "volume_above_vegards_law_percent": 0.7, "mean_nearest_neighbour_distances_Å": {"Y–N": 2.49, "Y–S": 2.69}}, "ground_state": {"method": "r²SCAN", "program": "dft", "energy_above_hull_meV_per_atom": 66}, "notes_on_the_results": {"notes": ["The cell has no gap in r²SCAN, so HSE06 wasn't run.", "The mixing energy takes the end members on the cell's own k-points, and would be 65.4 meV per atom with them on their usual meshes. In our tests on small cells of metals, the k-points left errors of up to 4 meV per atom in the mixing energy.", "The structure is the supercell's average, in YN's symmetry, and the atoms lie up to 0.37 Å from its sites. A learned potential took the relaxation's first steps, and DFT finished it."]}, "run_times": {"this_property": ["r²SCAN single point, 3 runs (2 atoms): from 4 s (3,456 k-points) to 5 s (7×7×7 k-mesh, spin-polarised) on 4 vCPUs (AMD EPYC), summing to 13 s.", "r²SCAN relaxation (2 atoms, 9×9×9 k-mesh, 4 steps): 4 s on 4 vCPUs (AMD EPYC).", "r²SCAN single point with band energies, 2 runs (2 atoms, 9×9×9 k-mesh): 3 s (bands at 146 k-points) and 3 s (bands at 5 k-points) on 4 vCPUs (AMD EPYC).", "The learned potential PET-MAD, first guess at the structure, which DFT may not use (2 atoms): 8 s on 4 vCPUs (Intel Xeon).", "r²SCAN single point, 6 runs (2 atoms): from 4 s (6×6×6 k-mesh, spin-polarised) to 39 s (3,600 k-points) on 4 vCPUs (AMD EPYC), summing to 88 s.", "r²SCAN single point (60 atoms, 120 k-points): 2.2 min on 16 vCPUs (AMD EPYC).", "r²SCAN relaxation, 2 runs (2 atoms, 4 steps): 8 s (13×13×13 k-mesh) and 9 s (17×17×17 k-mesh) on 4 vCPUs (AMD EPYC).", "r²SCAN relaxation (60 atoms, 48 k-points, 4 steps): 93 s on 16 vCPUs (AMD EPYC).", "r²SCAN single point with band energies (2 atoms, 1,024 k-points, bands at 177 k-points): 5 s on 4 vCPUs (AMD EPYC).", "The learned potential PET-MAD, relaxations of the shaken end members, with the choice of their supercell (60 atoms): 30 s on 4 vCPUs (AMD EPYC).", "icet and the learned potential PET-MAD, search for a special quasirandom structure, and its relaxation to start DFT from (60 atoms): 44 s on 4 vCPUs (AMD EPYC).", "Together these used 75 vCPU-minutes.", "Its runs, timed or not, include those on its pure end members."]}}